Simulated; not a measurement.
{"formula": "RhPtZn", "space_group": "Cm", "property": "optical response and colour of a metal", "method": {"name": "r²SCAN", "program": "dft", "known_error": "In our tests on 21 metals, its reflectance near 633 nm missed the measured one by 4 percentage points in the median, but by 19 to 28 in copper, TiN and AuAl₂, and in an earlier test by 38 in VN."}, "notes": ["The spectrum is that of independent particles, without local fields or spin–orbit coupling. The free electrons' damping isn't calculated, but taken as 0.1 eV. The transitions between bands are smeared by 0.1 eV, and their lifetimes, which would smooth peaks and dips, are left out.", "A reflectance is a flat surface's at normal incidence, and the colour is that of its mirror reflection in daylight. They and ε are means over polarisations. The film is free-standing and has that mean ε, and the sunlight is AM1.5G. The sphere is far smaller than the wavelength, and a value for a range is a mean over photon energy.", "The lowest plasmon is taken as the first energy at which ε₁ rises through zero with an ε₂ under 2, or under 5 if that zero is sharp. The strongest peak of energy loss can lie far higher. Over 8 eV ε₁ often grazes zero, so the plasmon can be many eV wide, and another zero could have counted. Its energy hasn't been tested against measurement."], "values": {"unscreened_plasma_energy_of_free_electrons_eV": 5.8, "least_unscreened_plasma_energy_over_polarisations_eV": 4.68, "polarisation_of_plasmon_and_onset": "in the direction in which the crystal conducts best", "lowest_plasmon_eV": 21.27, "interband_onset_eV": null, "reflectance_percent": {"450 nm": 61, "550 nm": 67, "633 nm": 69, "650 nm": 70}, "permittivity_at_633_nm": {"ε1": -14, "ε2": 22}, "interband_ε2": {"0.5 eV": 119, "0.75 eV": 78, "1 eV": 50, "1.25 eV": 37, "1.5 eV": 28, "2 eV": 21, "3 eV": 12, "5 eV": 6.3}, "plasmonic_quality_−ε1/ε2_at_633_nm": 0.62, "colour_CIELAB": {"L*": 85, "a*": 0, "b*": 5, "C*": 5}, "sunlight_absorbed_by_an_opaque_piece_percent": 28, "daylight_through_a_10_nm_film_percent": 21, "width_of_hyperbolic_range_eV": 0.0, "absorption_of_a_small_sphere_in_water_um2_per_um3": {"400 to 700 nm": 16, "700 to 1350 nm": 3.2}, "mean_interband_ε2_from_800_to_2500_nm": 57}, "structure": {"cell": {"a": 14.029, "b": 2.749, "c": 4.635, "beta": 108.21}, "sites": [["Rh", "2a", 0, 0, 0], ["Rh", "2a", 0.3329, 0, 0.7005], ["Pt", "2a", 0.5001, 0, 0.5007], ["Pt", "2a", 0.6742, 0, 0.3216], ["Zn", "2a", 0.1637, 0, 0.8194], ["Zn", "2a", 0.8392, 0, 0.1914]], "relaxed_in": "r²SCAN", "starting_structure": "a calculated one from the Alexandria database"}, "ground_state": {"method": "r²SCAN", "program": "dft", "energy_above_hull_meV_per_atom": 78, "magnetic_order": "none"}, "notes_on_the_results": {"notes": ["The free electrons' plasma energy is 5.80 eV (7.3 along b, 5.1 at 29° from c and 4.7 at 11° from a). The plasmon is given for light polarised in the direction in which the crystal conducts best. That polarisation's ε₁ first rises through zero at 5.52 eV, but with an ε₂ of 6.0 that is too damped to count as a plasmon. The lowest zero that is sharp, or has little loss, is the plasmon at 21.27 eV.", "For light polarised in the direction in which the crystal conducts best, the ε₂ of the transitions between bands is already over 1 at 0.3 eV, the lowest energy that is looked at, so no onset is given. A clear window, in which it stays under 1 just above the plasmon, is looked for only where the plasmon lies under 5 eV.", "At 633 nm, depending on the polarisation, the reflectance runs from 67 to 72%, a contrast of 5 points.", "The absorption of a small sphere of it in water has no strong, clear peak between 0.5 and 5 eV, but rises to 78 μm² per μm³ by 5 eV. The sphere's plasmon needs ε₁ near −3.5 and a small ε₂.", "From 5.53 eV to 5.65 eV, ε₁ is negative for one polarisation and positive for another. But to count as hyperbolic it has to be larger in size than ε₂ in both, and no such range is 0.05 eV wide. Within that stretch it comes nearest at 5.60 eV, where ε is −1.5 + 5.5i perpendicular to the ab plane and 0.09 + 6.2i along b."]}, "run_times": {"this_property": ["r²SCAN single point with independent-particle optics (6 atoms, 768 k-points, 384-point k-mesh for the optics, 97 bands, k·p interpolation between the k-points): 5.5 min on 4 vCPUs (Intel Xeon)."]}}